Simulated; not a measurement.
{"formula": "TiPd5Si", "space_group": "P4/mmm", "property": "magnetic ground state among collinear orders", "method": {"name": "r²SCAN", "program": "dft", "known_error": "On metals with no moment on V to Ni or in an f shell in our tests, it told rightly whether a magnet has a net moment or is an antiferromagnet in 4 of 7, gave moments to 7 of 18 that have no magnetic order, and made weak magnets' moments several times too large. Its competing phases and elements may have used any of our builds. Put on one zero, their energies agreed within 0.13 meV per atom in nine of ten, but about one magnetic run in fifty ended in another state."}, "notes": ["The moments are spins alone, and a site's is that within a sphere whose radius is about 0.4 of its atom's shortest bond."], "caution": "Some of these results are doubtful; see the notes after them.", "values": {"magnetic_order": "antiferromagnetic", "kind_of_order_is_decided_in_this_method": false, "net_moment_μB_per_formula_unit": 0.0, "site_moments_μB": {"Ti": [0.18, -0.18]}, "list_of_orders": [{"order": "parallel spins", "energy_meV_per_magnetic_atom": 0}, {"order": "spins opposed in none of the Ti–Ti pairs at 3.93 Å and all at 6.79 Å", "energy_meV_per_magnetic_atom": 1.1}, {"order": "the ground state's order (spins opposed in all of the Ti–Ti pairs at 3.93 Å and none at 6.79 Å)", "energy_meV_per_magnetic_atom": 1.1}, {"order": "spins opposed in all of the Ti–Ti pairs at 3.93 Å and all at 6.79 Å", "energy_meV_per_magnetic_atom": 1.2}]}, "structure": {"cell": {"a": 3.927, "c": 6.777}, "sites": [["Ti", "1a", 0, 0, 0], ["Pd", "1c", 0.5, 0.5, 0], ["Pd", "4i", 0, 0.5, 0.2861], ["Si", "1d", 0.5, 0.5, 0.5]], "relaxed_in": "r²SCAN", "starting_structure": "a calculated one from the Alexandria database"}, "ground_state": {"method": "r²SCAN", "program": "dft", "energy_above_hull_meV_per_atom": 0}, "notes_on_the_results": {"notes": ["By their coarse meshes of k-points, the list's energies can be several meV off.", "The magnetic order is undecided, since the lowest states are too close to rank with confidence. The values are for one of them. Spins are opposed in all of the Ti–Ti pairs at 3.93 Å and in none at 5.55 Å. The spins form alternating (110) layers, 2.8 Å apart. DFT often gives a metal weak moments that the real one lacks, so this one's may not be real.", "This is the lowest state found from seven collinear starts. The list's distances and energies, per Ti, are from rougher runs with fewer k-points, on the structure relaxed from parallel spins. With the two compared states relaxed and with the full k-points, this state lies 0.4 meV per Ti below parallel spins. The list leaves out the state without moments, which lies at +8.5."]}}